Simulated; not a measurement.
{"formula": "Zr5Te6", "space_group": "P-3m1", "property": "orbital make-up of the electronic states", "method": {"name": "r²SCAN+rVV10, with Löwdin's projections of the states", "program": "our DFT code", "known_error": "In our tests on 61 crystals, our DFT code and VASP agreed within 0.05 eV on a centre and 1 point on a share nine times in ten, but another choice of orbitals often changes a share by 10 to 60% of itself, and typically moves a centre by 0.1 eV, or by 0.3 for an early metal's d and 0.7 for a metal's p."}, "notes": ["Our DFT code projects the states on free atoms' orbitals, made orthogonal by Löwdin's method, and our own script averages over energy, so counts and shares are approximate.", "A shell's centre is the mean energy of the middle 80% of its filled states, over all its element's atoms, and its marks are the means around their 10% and 90% points. Its count includes its share of the bonds, so a formally empty shell has one too.", "Energies are from the Fermi level, and states are counted down to −17 eV. A shell may have gaps between its marks, so its centre is a mean and needn't be a level. Weight in a distant band can pull a mark far out, and the centre too.", "Densities of states are of both spins, and are converged to about 5%, except beside narrow peaks and in dips. Those at the Fermi level are averaged over about 0.1 eV, so beside a steep edge they take in its tail.", "The rest of the states lies in shells that aren't named, such as most elements' outer s, or in no orbital, as between the atoms. Most metals' empty p shells aren't projected on, so their neighbours' counts and shares take in part of that weight.", "These states are calculated without spin–orbit coupling, which would split Te 5p."], "values": {"filled_shells": {"Zr 4d": {"electrons_per_atom": 3.2, "centre_eV": -2.49, "lower_mark_eV": null, "upper_mark_eV": -0.3}, "Te 5s": {"electrons_per_atom": 1.7, "centre_eV": -12.17, "lower_mark_eV": -12.8, "upper_mark_eV": -10.4}, "Te 5p": {"electrons_per_atom": 4.3, "centre_eV": -3.9, "lower_mark_eV": -5.6, "upper_mark_eV": -2.2}}, "states_at_the_fermi_level_per_eV_per_atom": 0.48, "mean_states_per_eV_per_atom_in_ranges_from_the_fermi_level": {"−1.5 to 0 eV": 0.49, "−0.3 to 0 eV": 0.55, "0 to 0.3 eV": 0.49, "0 to 1.5 eV": 0.63}, "shares_at_the_fermi_level_percent": {"Zr 4d": 80, "Te 5p": 13, "Te 5s": 1, "the rest": 6}, "states_at_the_fermi_level_per_eV_per_atom_of_its_element": {"Zr 4d": 0.85, "Te 5s": 0.009, "Te 5p": 0.11}}, "structure": {"cell": {"a": 11.764, "c": 7.111}, "sites": [["Zr", "1a", 0, 0, 0], ["Zr", "2d", "1/3", "2/3", 0.4888], ["Zr", "6g", 0.2976, 0, 0], ["Zr", "6h", 0.3634, 0, 0.5], ["Te", "6i", 0.1068, 0.8932, 0.2898], ["Te", "6i", 0.2244, 0.7756, 0.7546], ["Te", "6i", 0.441, 0.559, 0.2083]], "relaxed_in": "r²SCAN+rVV10", "starting_structure": "a calculated one from the Materials Project"}, "ground_state": {"method": "r²SCAN+rVV10", "program": "our DFT code", "energy_above_hull_meV_per_atom": 21, "magnetic_order": "none"}, "notes_on_the_results": {"notes": ["Part of Zr 4d lies far down, among the s bands, which pull its lower mark down to −7.1 eV, so that isn't given as a value.", "Within 1.5 eV of the Fermi level the density of states, per eV and atom and averaged over about 0.1 eV, is highest (0.86) at +0.45 eV. Within 1.5 eV of the Fermi level it is lowest (0.10) at the lower end of that range."]}, "run_times": {"this_property": ["Our DFT code, r²SCAN+rVV10 single point with density of states (33 atoms, 80 k-points, 490-point k-mesh for the density of states): 2.3 min on 16 vCPUs (AMD EPYC)."]}}